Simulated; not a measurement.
{"film": "amorphous In–Si oxide (In:Si = 14:1)", "defect": "one added H", "series": "Added H atoms in amorphous In–Si oxide (In:Si = 14:1), from site to site", "method": "Plane-wave PAW DFT in our DFT code, at the one k-point (¼, ¼, ¼) and at the film's own fixed lattice. r²SCAN found the structures, with the middle of a smooth cutoff at 330 eV in the searches and then at 540 eV. HSE06, DD-PBE0 and HISS are single points at those structures, at 510 eV. DD-PBE0 has 1/ε∞ = 0.252 of exact exchange, by the film's calculated ε∞, and HISS is a double range-separated hybrid. An even number of electrons was relaxed without spin, and then tested for a lower magnetic state in r²SCAN, but in the hybrids only at saddles with a narrow gap. \"HSE06, relaxed\" is no single point, but has each structure converged again in HSE06. At each charge DFT relaxed starting structures about the site, and for a full shell that stayed there a learned potential proposed more. The lowest form at the site was taken, which needn't be the lowest in the cell. Where hops were searched, it then settled, step by step, into any lower minimum that it reaches with its electrons kept, either over less than 0.2 eV or, if that minimum is no hop away, by a way no higher than its lowest hop. Values are for the settled form unless they say otherwise. H was searched throughout one sphere, of radius 3.5 Å about an O, so its forms lie at different places. At +1 it's a hydroxyl. At −1 it was searched as H⁻ on metal, and separately as a hydroxyl beside two electrons that metals trap within 4.2 Å of the H, and a level takes the lower of those in each method unless it says otherwise. That second search mostly began by drawing two metals together as the O between them made way, or by making room for a lone pair on any Sn, Sb or Ge. It had no learned potential, hops or settling, so how fast its form arises is unknown, and charge 0 wasn't started from it. A hop moves an O or H by over 1.5 Å to another site, or changes what an H is bonded to. It keeps any trapped electrons at every minimum and saddle on its way, and in r²SCAN has a barrier back of at least 0.15 eV. Its barrier is r²SCAN's highest saddle over the start, with no zero-point energy or correction for images. Where it has several, those within 0.1 eV of that one were tested too, and some lower ones, as where its prefactor is large. Its rate adds the waiting time over any of them that lengthens the wait by a quarter or more in some method. An untested one may still be the slowest. A rate is along that one way, and counts no time in any minimum but the start. A hop's end may fall further. A single hop may be undone, so these aren't the activation energies of diffusion. Climbing-image nudged elastic bands (NEBs) ran towards the likeliest neighbouring minima. A saddle was sought at each hump, and any that converged was relaxed down both sides, until saddles, or NEBs with no hump, joined the two ends, or a few rounds had run. The lowest hops found are given, with each sort of end in turn. Rates are from harmonic transition-state theory with quantum modes and no thermal expansion, times Skodje and Truhlar's tunnelling factor for a parabolic barrier. A prefactor is one saddle's rate divided by exp(−barrier/kT), so it includes the zero-point energy, which the barrier leaves out. Every method's rate has r²SCAN's prefactor, in which any other mode within 15 cm⁻¹ of zero counts as 15. The modes are the whole cell's, at the lower cutoff. Structures and charges are r²SCAN's. A metal counts as bonded to O and to H within 2.65 and 2.45 Å for In and 2.15 and 1.95 Å for Si. A bond to O is broken or made if it passes that by 0.15 Å on both sides. Coordinates are in Å from the O, the vacant site, the H or the middle of two H.", "film's_making": "The film is modelled by 6 cubic and periodic cells of 152 atoms, with no surface and no hydrogen of their own. They're fully oxidised (In at +3, Si at +4), so no cation dopes them, and they have no carriers. A learned potential cooled each from a melt, at 30 K/ps from 1,900 to 700 K, at no pressure. Its cations began mixed at random, and cells so small can't show whether they would separate. 1 more of this film's cells was dropped for beginning to crystallise. r²SCAN relaxed the cells to zero pressure, though a cube keeps a shear stress, mostly of 1 to 2 GPa, and aged them: it put a vacancy (neutral, and +2) or a proton at each O, or a hydride beside each metal atom, relaxed, undid that and relaxed again, and kept forms that were over 0.04 eV lower with no O–O or metal–metal bond. A wider search can still find lower ones. A sputtered or ALD film isn't made so, and its structure may differ.", "known_errors": "A random sample of defects was repeated, across some tens of amorphous oxides of In or Sn with various other cations. At the same structures, 55 r²SCAN barriers differed in VASP by 0.04 eV (root mean square; 5% of their mean). Against the RPA at the same structures, 227 barriers differed by 14% of their mean in r²SCAN, 8% in HSE06, 7% in DD-PBE0 and 18% in HISS (root mean squares). On average r²SCAN's were 7% lower, and HISS's 7% higher. The following tests are of the same methods in amorphous In–Ga–Zn oxides, and not in this film. At 34 sites r²SCAN's search was repeated with twice the effort and another seed. Of their 50 lowest barriers, 37 stayed within 0.05 eV. The rest moved by a median of 24%, and three several-fold, mostly as the defect began in another form. At the full cutoff and with opposite finite differences, 12 hops' r²SCAN prefactors moved by 0.08 of a decade (root mean square; 20%), but the harmonic approximation itself wasn't tested. Converged again in cells eight times as large, in r²SCAN at the lower cutoff, 61 barriers moved by 0.10 eV (root mean square; 12% of their mean), and most where the defect rearranges the film widely. Nine more had saddles whose filled level lay over r²SCAN's conduction edge or within 0.3 eV of it, and at least four of those ionised. Even with their electrons kept at the defect, the nine fell by 25% on average (17% in HSE06 at those structures), and two by over 75%. ", "lab_check": "Nothing that this method gives for defects in this film has been checked against measurements. Against six measured amorphous oxides with Sn or Mg, HSE06's gaps were on average 31% too narrow, and HISS's and DD-PBE0's 12 and 15% off (root mean squares). What follows is of the same method in oxides of In, Ga and Zn alone. We found no measurement of single hops in a film, or of H⁻'s, so only H⁺'s long-range diffusion was tested. For H⁺ in crystalline In₂O₃, HSE06's diffusivity at 450 °C was 6 times the measured one, within our bar of 30 times, but its activation energy was 44% (0.21 eV) too high, which misses our bar of 25%. In amorphous InGaZnO₄, HSE06's diffusivity (a geometric mean of eight cells) was off from four measured ones by a factor of 12 (from the logarithms' root mean square), within the bar of 30, being about 12 times too low at 100 °C and 19 times too high at 400. Its activation energy was 54% (0.44 eV) over the slope through those four, which misses the bar of 25%, and the other methods' were 46 to 68% over. The search was widened after the first comparison, in which HSE06 had a factor of 14 and 61%. The four are from one study, by way of a later paper's figure, of films rich in H whose ratio we took to be 1:1:1, and don't lie on one line: deuterium's slope up to 200 °C is 0.89 eV, and H's from 300 °C is 1.29. In crystalline ZnO, where we set no bar as measured slopes disagree, HSE06's diffusivity at 300 °C was about 85 times two measured ones, which traps may lower. Models of films' anneals and transistors' drift that were built on like calculations have missed their tests against measurements.", "cell": {"atoms": "In56 Si4 O92", "side_Å": 12.67, "film's_density_g/cm³": 6.66}, "site": "cell 5, site 80, an O that was chosen at random, apart from its cell's others", "charges": [{"charge": "+1", "start": {"hydrogen_is": "a hydroxyl", "hydrogen": [{"nearest_O_Å": 1.013, "next_O_Å": 1.56, "between_those_O_Å": 2.56, "nearest_O's_metals": "In at 2.15 Å (6 O), In at 2.15 Å (6 O), In at 2.62 Å (5 O)", "Bader_charge_e": 0.63}]}, "search": "37 relaxations at neighbouring places, 53 NEBs and 65 saddles", "hops": [{"hop": "the proton moves to another O", "saddles_on_the_way": 4, "H_moves_Å": [3.19], "film's_change": {"furthest_move": "O by 0.70 Å", "move_over_0.5_Å": "3 O", "bonds_broken": "1 In–O and 1 Si–O", "bonds_made": "1 In–O"}, "saddle": {"its_unstable_mode_moves_most": "H", "hydrogen": [{"nearest_O_Å": 1.237, "next_O_Å": 1.25, "between_those_O_Å": 2.48, "nearest_O's_metals": "In at 2.16 Å (6 O), In at 2.21 Å (6 O), In at 2.26 Å (5 O)", "Bader_charge_e": 0.6}], "atoms_within_3.5_Å_of_the_moving_H_xyz": "H 0.00 0.00 0.00; O 0.25 -0.62 1.04; O -0.21 0.69 -1.02; In 1.50 2.01 -0.60; O -2.18 0.54 1.27; O 0.01 2.39 0.98; In -1.83 -1.49 1.12; O 0.73 -2.18 -1.23; In 2.04 -1.62 0.35; In 0.85 -0.42 -2.51; O 2.52 0.09 -0.94; In -0.20 0.96 2.51; In -1.98 1.82 -0.48; O -2.28 -1.78 -0.83", "imaginary_wavenumber_cm⁻¹": 983}, "end": {"hydrogen_is": "a hydroxyl", "hydrogen": [{"nearest_O_Å": 0.996, "next_O_Å": 1.83, "between_those_O_Å": 2.82, "nearest_O's_metals": "In at 2.20 Å (6 O), In at 2.30 Å (5 O), In at 2.37 Å (6 O)", "Bader_charge_e": 0.6}]}, "end_over_the_start_eV": {"r²SCAN": 0.3, "HSE06": 0.33, "DD-PBE0": 0.32, "HISS": 0.28, "HSE06, relaxed": 0.37}, "barrier_eV": {"r²SCAN": 0.51, "HSE06": 0.57, "DD-PBE0": 0.57, "HISS": 0.67, "HSE06, relaxed": 0.6}, "barrier's_range_across_methods": {"eV": 0.17, "percent_of_their_mean": 29}, "zero-point_change_eV": -0.11, "other_saddles_that_slow_it": [{"over_r²SCAN's_highest_eV": {"r²SCAN": -0.03, "HSE06": -0.05, "DD-PBE0": -0.06, "HISS": -0.14}, "imaginary_wavenumber_cm⁻¹": 160, "zero-point_change_eV": 0.01, "prefactor_THz": {"100 °C": 1.9, "250 °C": 2.3, "400 °C": 2.6}}], "rates": {"100 °C": {"prefactor_THz": 77.0, "log10_of_the_rate_per_second": {"r²SCAN": 5.8, "HSE06": 5.2, "DD-PBE0": 5.3, "HISS": 4.6, "HSE06, relaxed": 4.9}, "range_in_decades": 1.2, "H's_rate_over_D's": 0.9}, "250 °C": {"prefactor_THz": 30.0, "log10_of_the_rate_per_second": {"r²SCAN": 7.7, "HSE06": 7.3, "DD-PBE0": 7.3, "HISS": 6.8, "HSE06, relaxed": 7.0}, "range_in_decades": 0.9, "H's_rate_over_D's": 1.0}, "400 °C": {"prefactor_THz": 19.0, "log10_of_the_rate_per_second": {"r²SCAN": 8.7, "HSE06": 8.4, "DD-PBE0": 8.4, "HISS": 8.0, "HSE06, relaxed": 8.2}, "range_in_decades": 0.7, "H's_rate_over_D's": 1.1}}, "notes": ["Its rates, and H's over D's (in r²SCAN), count the other saddle given too, while the barrier and the prefactor beside them are those of r²SCAN's highest alone. A height over it is from single points at both saddles, as the search left them, with spin tested only at a narrow gap. Relaxed HSE06 takes HSE06's."]}, {"hop": "the proton moves to another O", "saddles_on_the_way": 3, "H_moves_Å": [3.79], "film's_change": {"furthest_move": "O by 0.53 Å", "move_over_0.5_Å": "1 O"}, "saddle": {"its_unstable_mode_moves_most": "H", "hydrogen": [{"nearest_O_Å": 1.199, "next_O_Å": 1.29, "between_those_O_Å": 2.47, "nearest_O's_metals": "Si at 1.67 Å (4 O), In at 2.22 Å (5 O)", "Bader_charge_e": 0.63}], "atoms_within_3.5_Å_of_the_moving_H_xyz": "H 0.00 0.00 0.00; O 0.00 -0.47 1.10; O 0.11 0.22 -1.27; Si -1.30 -0.35 2.14; In 0.01 -2.61 0.53; O -2.31 0.63 1.32; In 2.10 -0.28 -1.74; In -1.61 -0.91 -2.12; O 0.02 2.96 0.24; O -1.74 -2.42 -0.58; O 1.15 -2.77 -1.25; O -2.06 -1.82 2.05; In -1.46 2.67 1.63; In 1.77 2.67 1.36; In -0.27 2.08 -2.79", "imaginary_wavenumber_cm⁻¹": 989}, "end": {"hydrogen_is": "a hydroxyl", "hydrogen": [{"nearest_O_Å": 1.003, "next_O_Å": 1.78, "between_those_O_Å": 2.74, "nearest_O's_metals": "In at 2.16 Å (6 O), In at 2.32 Å (6 O), In at 2.33 Å (5 O)", "Bader_charge_e": 0.63}]}, "end_over_the_start_eV": {"r²SCAN": -0.01, "HSE06": 0.02, "DD-PBE0": 0.02, "HISS": 0.05, "HSE06, relaxed": 0.04}, "barrier_eV": {"r²SCAN": 0.52, "HSE06": 0.58, "DD-PBE0": 0.58, "HISS": 0.71, "HSE06, relaxed": 0.59}, "barrier's_range_across_methods": {"eV": 0.19, "percent_of_their_mean": 31}, "zero-point_change_eV": -0.13, "other_saddles_that_slow_it": [{"over_r²SCAN's_highest_eV": {"r²SCAN": -0.05, "HSE06": -0.08, "DD-PBE0": -0.09, "HISS": -0.21}, "imaginary_wavenumber_cm⁻¹": 312, "zero-point_change_eV": -0.01, "prefactor_THz": {"100 °C": 6.5, "250 °C": 7.7, "400 °C": 8.8}}], "rates": {"100 °C": {"prefactor_THz": 840.0, "log10_of_the_rate_per_second": {"r²SCAN": 6.4, "HSE06": 6.1, "DD-PBE0": 6.1, "HISS": 5.3, "HSE06, relaxed": 5.9}, "range_in_decades": 1.2, "H's_rate_over_D's": 1.2}, "250 °C": {"prefactor_THz": 310.0, "log10_of_the_rate_per_second": {"r²SCAN": 8.3, "HSE06": 8.1, "DD-PBE0": 8.1, "HISS": 7.5, "HSE06, relaxed": 7.9}, "range_in_decades": 0.8, "H's_rate_over_D's": 1.2}, "400 °C": {"prefactor_THz": 190.0, "log10_of_the_rate_per_second": {"r²SCAN": 9.4, "HSE06": 9.2, "DD-PBE0": 9.2, "HISS": 8.8, "HSE06, relaxed": 9.1}, "range_in_decades": 0.6, "H's_rate_over_D's": 1.2}}, "notes": ["Its rates, and H's over D's (in r²SCAN), count the other saddle given too, while the barrier and the prefactor beside them are those of r²SCAN's highest alone. A height over it is from single points at both saddles, as the search left them, with spin tested only at a narrow gap. Relaxed HSE06 takes HSE06's."]}, {"hop": "the proton moves to another O", "saddles_on_the_way": 2, "H_moves_Å": [1.87], "film's_change": {"furthest_move": "O by 0.51 Å", "move_over_0.5_Å": "1 O"}, "saddle": {"its_unstable_mode_moves_most": "H", "hydrogen": [{"nearest_O_Å": 1.198, "next_O_Å": 1.31, "between_those_O_Å": 2.5, "nearest_O's_metals": "In at 2.09 Å (5 O), In at 2.21 Å (6 O), In at 2.27 Å (6 O)", "Bader_charge_e": 0.61}], "atoms_within_3.5_Å_of_the_moving_H_xyz": "H 0.00 0.00 0.00; O -0.70 -0.95 0.22; O 0.80 1.03 -0.10; In -0.69 2.31 0.70; In -0.39 -1.11 2.28; In 2.18 0.07 -1.39; O -1.31 0.98 -2.07; O 2.07 -1.68 -0.12; O -0.81 0.92 2.44; O 0.69 -1.14 -2.43; In 0.26 -2.62 -0.86; O -2.67 1.68 0.15; In -2.83 -1.61 -0.21; O 1.71 -0.69 2.74; Si -2.75 1.24 -1.41; In -1.26 -0.79 -3.16", "imaginary_wavenumber_cm⁻¹": 1045}, "end": {"hydrogen_is": "a hydroxyl", "hydrogen": [{"nearest_O_Å": 0.984, "next_O_Å": 1.95, "between_those_O_Å": 2.78, "nearest_O's_metals": "In at 2.13 Å (5 O), In at 2.23 Å (6 O), In at 2.25 Å (6 O)", "Bader_charge_e": 0.62}]}, "end_over_the_start_eV": {"r²SCAN": 0.29, "HSE06": 0.33, "DD-PBE0": 0.32, "HISS": 0.34, "HSE06, relaxed": 0.35}, "barrier_eV": {"r²SCAN": 0.63, "HSE06": 0.75, "DD-PBE0": 0.76, "HISS": 0.89, "HSE06, relaxed": 0.78}, "barrier's_range_across_methods": {"eV": 0.26, "percent_of_their_mean": 34}, "zero-point_change_eV": -0.13, "rates": {"100 °C": {"prefactor_THz": 250.0, "log10_of_the_rate_per_second": {"r²SCAN": 5.9, "HSE06": 4.2, "DD-PBE0": 4.2, "HISS": 2.4, "HSE06, relaxed": 3.8}, "range_in_decades": 3.5, "H's_rate_over_D's": 4.5}, "250 °C": {"prefactor_THz": 65.0, "log10_of_the_rate_per_second": {"r²SCAN": 7.7, "HSE06": 6.6, "DD-PBE0": 6.5, "HISS": 5.2, "HSE06, relaxed": 6.3}, "range_in_decades": 2.5, "H's_rate_over_D's": 2.7}, "400 °C": {"prefactor_THz": 35.0, "log10_of_the_rate_per_second": {"r²SCAN": 8.8, "HSE06": 7.9, "DD-PBE0": 7.9, "HISS": 6.9, "HSE06, relaxed": 7.7}, "range_in_decades": 1.9, "H's_rate_over_D's": 2.2}}}], "notes": ["It also shifts to and from a neighbouring place, over less than 0.2 eV and with too low a barrier back to count as a hop."]}, {"charge": "−1", "start": {"hydrogen_is": "H on metal", "hydrogen": [{"nearest_O_Å": 2.35, "its_metals": "In at 1.74 Å (5 O), In at 2.45 Å (5 O)", "Bader_charge_e": -0.39}]}, "search": "22 relaxations at neighbouring places, 11 NEBs and 22 saddles", "ionising": "It can give electrons to the conduction band, as it becomes a hydroxyl. In r²SCAN the lowest such way found has its top 0.95 eV over the start. That is only an upper bound, and has no rate, since the band lies well over its true edge at this k-point.", "hops": "None with a converged saddle and its electrons trapped all the way was found within about 2.5 eV, which doesn't show that there is none."}], "note_on_the_runs": "A run of rough relaxations has up to four, with the time of all and the steps of the longest.", "run_times": ["rough r²SCAN relaxations of a search, in our DFT code, 18 runs (153 atoms): 157 to 1,446 s each on 4 vCPUs (AMD EPYC, Intel Xeon).", "rough r²SCAN bands, with their saddles and descents, in our DFT code, 64 runs (153 atoms): 166 to 6,824 s each on 4 vCPUs (AMD EPYC, Intel Xeon).", "r²SCAN saddle search and single point, in our DFT code, 4 runs (153 atoms): 177 to 641 s each on 8 vCPUs (AMD EPYC, Intel Xeon).", "single points in HSE06, DD-PBE0, HISS, with the search for lower states, in our DFT code, 6 runs (153 atoms): 38 to 51 s each on one H100.", "HSE06 saddle search and single point, in our DFT code, 3 runs (153 atoms): 31 to 33 s each on one H100.", "r²SCAN relaxation and single point, in our DFT code, 3 runs (153 atoms): 153 to 155 s each on 8 vCPUs (AMD EPYC).", "HSE06 relaxation and single point, in our DFT code, 3 runs (153 atoms): 22 to 36 s each on one H100.", "the whole cell's rough r²SCAN force constants, by finite differences, in our DFT code, 6 runs (153 atoms): 140 to 168 s each on one H100.", "single points in r²SCAN, HSE06, DD-PBE0, HISS, with the search for lower states, in our DFT code, 4 runs (153 atoms): 43 to 46 s each on one H100."]}